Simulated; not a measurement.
{"formula": "CoTiO3", "space_group": "R-3", "property": "the optical frequencies, with the atoms that move in each", "method": {"name": "lattice dynamics at Γ, starting from the crystal as relaxed in rVV10", "program": "VASP 6.6.1", "run_in": "rVV10", "as_run": ["VASP calculated the vibrations at Γ from displacements in rVV10, for the relaxed crystal, in its magnetic order."], "in_general": "The harmonic frequencies at the zone centre of the primitive cell are calculated in the ground state's own method and magnetic order, for a metal or an insulator. They leave out the longitudinal shift, anharmonicity and the rest of the zone, so they can't show that a crystal is stable. Against 15 or more crystals' measurements, r²SCAN's and HSE06's highest frequency was typically 2 or 3% off, more if soft. Our DFT code gives the force constants, or VASP the forces on displaced atoms, from which our own scripts take them. The scripts impose the crystal's symmetry and the acoustic sum rule, and find the modes."}, "notes": ["VASP calculated the vibrations at Γ from displacements in rVV10, for the relaxed crystal, in its magnetic order."], "structure": {"cell": {"a": 5.096, "c": 13.991}, "sites": [["Co", "6c", 0, 0, 0.1456], ["Ti", "6c", 0, 0, 0.355], ["O", "18f", 0.0183, 0.3669, 0.9201]], "relaxed_in": "rVV10", "starting_structure": "a measured one from the Crystallography Open Database"}, "values": {"lowest_optical_vibration_at_Γ_in_cm⁻¹": 158, "highest_vibration_at_Γ_without_the_longitudinal_shift_in_cm⁻¹": 636}, "notes_on_the_results": {"notes": ["Optical vibrations at Γ in cm⁻¹, each with the element that has the largest share of its kinetic energy: 158 (90% Co), 183 (×2, 88% Co), 217 (×2, 43% Ti), 224 (88% Ti), 231 (50% Co), 255 (×2, 94% O), 282 (×2, 72% O), 309 (×2, 52% Ti), 351 (55% O), 367 (99% O), 392 (×2, 93% O), 433 (×2, 68% O), 449 (71% O), 450 (98% O), 477 (×2, 87% O), 572 (×2, 88% O), 624 (95% O), 636 (99% O). In a polar crystal these are the transverse frequencies.", "Each element's frequency in cm⁻¹, if one of its atoms moved in every primitive cell, all in step, with the other atoms held, as a root mean square over sites and directions: Co 198, Ti 313 and O 421. The root mean square of all the frequencies at Γ, with the three acoustic ones as zero, is 366 cm⁻¹."]}, "run_times": {"this_calculation": ["VASP, rVV10 forces in one displaced cell for Γ phonons, 10 runs (20 atoms, 242 k-points, spin-polarised): 24 to 61 min each on 16 vCPUs, summing to 6.3 h."]}}